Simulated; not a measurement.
{"material": "amorphous As₄₅Ge₂₀Se₃₅", "nominal_atomic_percent": {"As": 45.0, "Ge": 20.0, "Se": 35.0}, "how_its_cells_were_made": "A learned potential (a NEP) cooled 6 melts of about 100 atoms (starting temperature 1200 K) at 0.7 K/ps, under 0.3 GPa, and another, PET-MAD, annealed them. VASP, in r²SCAN+rVV10 without spin, then relaxed each glass's atoms and volume at 0 K. The melts were cooled under a load, which was chosen to bring six trial glasses near their measured densities. So fast a quench leaves more disorder than a real glass has, and the composition may really crystallise or unmix.", "cell": "Number 1 of 6. One cell's values scatter about the glass's.", "atoms_in_the_cell": {"As": 44, "Ge": 20, "Se": 34}, "structure": {"method": "A learned potential's quench, last relaxed in r²SCAN+rVV10 by our DFT code.", "cubic_cell_side_angstrom": 14.045, "positions_angstrom": {"As": [[6.6, 10.34, 0.83], [3.94, 6.35, 0.58], [7.49, 0.45, 3.77], [3.49, 9.65, 1.86], [8.87, 1.35, 6.55], [7.92, 7.89, 4.41], [3.01, 6.39, 11.31], [11.6, 0.38, 4.92], [4.26, 13.13, 4.89], [0.77, 9.36, 3.8], [3.27, 2.87, 4.57], [13.85, 9.21, 11.49], [1.53, 9.55, 0.33], [0.82, 10.34, 9.5], [6.62, 0.44, 6.96], [11.87, 2.19, 3.24], [3.54, 3.93, 11.73], [4.88, 7.39, 12.59], [0.19, 11.58, 0.87], [6.51, 0.71, 9.4], [3.67, 12.39, 7.22], [7.95, 7.44, 0.56], [11.59, 10.21, 11.26], [9.59, 1.33, 8.88], [7.8, 12.73, 10.08], [13.64, 6.98, 10.51], [7.47, 12.17, 6.6], [11.39, 7.02, 9.53], [6.48, 12.22, 4.33], [4.39, 11.18, 0.13], [10.92, 0.7, 1.44], [1.44, 3.83, 3.17], [7.06, 0.42, 1.38], [0.48, 4.63, 5.31], [2.94, 11.11, 3.88], [1.08, 0.76, 10.61], [5.65, 11.16, 7.98], [2.15, 1.38, 6.26], [8.91, 2.01, 0.89], [0.08, 1.96, 2.2], [10.14, 8.23, 11.25], [0.88, 8.4, 7.91], [1.12, 0.32, 3.64], [13.01, 10.8, 2.86]], "Ge": [[6.63, 5.82, 11.82], [4.13, 0.16, 8.93], [0.04, 7.67, 1.03], [11.65, 4.72, 8.22], [9.84, 13.67, 3.37], [9.42, 13.83, 11.72], [3.32, 8.5, 8.38], [7.82, 10.37, 12.59], [11.01, 8.86, 7.93], [12.66, 2.71, 11.63], [11.77, 0.41, 11.03], [8.05, 12.23, 1.11], [8.5, 3.71, 6.98], [13.36, 12.83, 4.26], [6.04, 6.54, 1.83], [7.6, 5.5, 4.74], [12.81, 6.1, 12.69], [1.98, 12.62, 2.2], [14.0, 9.7, 6.06], [8.04, 8.94, 9.99]], "Se": [[6.39, 4.67, 6.65], [7.55, 6.56, 9.79], [11.92, 7.88, 0.0], [11.31, 4.24, 12.81], [9.39, 7.51, 2.48], [2.83, 4.91, 5.78], [8.18, 5.26, 13.55], [5.03, 9.14, 6.79], [3.97, 3.98, 0.06], [0.06, 2.51, 6.41], [11.73, 10.88, 8.95], [9.83, 4.78, 5.34], [14.02, 12.06, 6.44], [0.7, 5.64, 14.01], [9.81, 12.19, 13.44], [11.77, 0.53, 8.62], [9.46, 3.86, 9.24], [13.64, 7.26, 3.32], [13.39, 3.75, 9.63], [6.31, 12.11, 11.81], [13.63, 13.04, 11.45], [11.83, 8.76, 5.73], [5.72, 8.15, 3.57], [0.75, 2.18, 12.57], [8.57, 1.85, 12.56], [5.79, 3.76, 10.97], [3.38, 2.29, 8.2], [8.7, 8.82, 7.59], [3.15, 13.74, 11.12], [6.57, 4.47, 2.86], [3.17, 9.94, 10.24], [3.9, 6.29, 9.08], [3.93, 13.39, 1.07], [9.51, 11.39, 2.84]]}}, "density": {"method": "The volume that VASP's r²SCAN+rVV10 gave after the learned potential's quench.", "known_error": "It was about 4% under the measured density in 32 chalcogenide glasses and films.", "g_per_cm3": 4.46}, "thermal_conductivity": {"method": "Calculated by the harmonic theory of Allen and Feldman, in r²SCAN+rVV10 without spin, by our plane-wave PAW DFT code. That relaxed the cell's atoms again at its volume, to 0.003 eV/Å, and found its force constants by perturbation theory, at 300 eV and Γ. They were interpolated to 4×4×4 wavevectors, with the long-ranged forces of the Born charges. A mode's diffusivity sums its couplings to the others by the heat flux, and we gave that sum's delta function a Gaussian's standard deviation of 0.48 meV, which is four spacings of the lower half of the modes. The modes have Bose–Einstein statistics, and the structure is frozen at every temperature. Anharmonicity, the long free paths of sound waves, any electrons' heat and a film's interfaces are left out.", "known_error": "It usually reads low, and it failed its check on changes. For about 35 chalcogenide glasses and films at room temperature, it gave a median of about 0.75 of the measured value, and 0.6 to 1.15 for eight in ten. Most bulk selenides read about 0.7, as did Ge₂Sb₂Te₅, the best-measured film, while one laboratory's films and two Te-rich glasses mostly read high. It followed the changes among bulk Ge–Ga–Se glasses, but among like tellurides it did worse than assuming none. Other temperatures are unchecked, and many such glasses soften or crystallise below 600 K.", "at_300_k_w_per_m_k": 0.145, "along_x_y_and_z_at_300_k_w_per_m_k": [0.161, 0.112, 0.162], "by_temperature_w_per_m_k": {"100 K": 0.129, "150 K": 0.138, "200 K": 0.142, "250 K": 0.144, "300 K": 0.145, "400 K": 0.146, "500 K": 0.147, "600 K": 0.147}}, "dielectric_response": {"method": "Perturbation theory in r²SCAN+rVV10 by our DFT code, on one shifted k-point, with the ions' part from the harmonic modes at Γ. One soft mode can dominate that part in a cell.", "known_error": "These weren't checked against measurements, and defect levels in a quenched cell's gap can inflate them. In 99 chalcogenide cells the electronic constant was a median 6% above that of a method in VASP, and the static one 9%. In this cell, the program warned that the k-points may be too few for this response.", "electronic_dielectric_constant": 8.9, "static_dielectric_constant": 11.3, "mean_born_charges_e": {"As": 0.21, "Ge": 1.94, "Se": -1.41}}, "run_times": ["r²SCAN+rVV10 relaxation, perturbation theory with a field and Allen–Feldman sums in our DFT code (98 atoms): 949 s on 16 vCPUs (AMD EPYC)."]}